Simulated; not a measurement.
{"formula": "InGaAs2", "space_group": "P-4m2", "property": "large polarons", "method": {"name": "r²SCAN+rVV10, by Fröhlich's model and Feynman's solution of it, from the band masses, the Born charges and the vibrations at Γ, with the response to a field in r²SCAN", "program": "dft", "known_error": "In our tests on six simple semiconductors and halides, the electrons' coupling lay within 20% of the value that follows from measurements in five (listed by Devreese, arXiv:cond-mat/0004497) and was half of it in CuCl (whose measured phonon we took from memory), and holes, edges of d or f bands and compounds of Pb, Bi or Po weren't tested."}, "notes": ["Spin–orbit coupling is left out. Where an edge is made of the levels of In or As, other than s levels, it can change that carrier's mass severalfold, and the other values change with the mass.", "Masses are in electron masses, at the polar phonons' energy from each band edge, and α is the Fröhlich coupling. The model leaves out short-range forces, which can trap a carrier whatever its α."], "caution": "Some of these results are doubtful; see the notes after them.", "structure": {"cell": {"a": 4.136, "c": 5.898}, "sites": [["In", "1a", 0, 0, 0], ["Ga", "1c", 0.5, 0.5, 0.5], ["As", "2g", 0, 0.5, 0.2702]], "relaxed_in": "r²SCAN+rVV10", "starting_structure": "a calculated one from the Materials Project"}, "values": {"electron_frohlich_coupling": 0.047, "electron_polaron_binding_meV": 1.5, "electron_polaron_mass_m_e": 0.031, "hole_frohlich_coupling": 0.144, "hole_polaron_binding_meV": 4.4, "hole_polaron_mass_m_e": 0.32, "mean_longitudinal_polar_phonon_meV": 31}, "ground_state": {"method": "r²SCAN+rVV10", "program": "dft", "energy_above_hull_meV_per_atom": 23, "magnetic_order": "none"}, "notes_on_the_results": {"notes": ["ε∞ is 12.61 and ε₀ is 15.1, and 1/ε∞ − 1/ε₀, as a mean over directions, is 0.0133. The longitudinal polar modes that screen most lie at about 30 meV.", "Electrons, at Γ: the conductivity mass is 0.031, and α uses ⟨√m⟩² = 0.029. Summed over the polar modes, α is 0.05, and with a mean phonon of 31 meV the length √(ħ/2mω) is 65.6 Å. The polaron is bound by 1.5 meV, and its mass is 0.031.", "Holes, at Γ: the conductivity mass is 0.31, and α uses ⟨√m⟩² = 0.26, over 2 bands. Summed over the polar modes, α is 0.14, and with a mean phonon of 31 meV the length √(ħ/2mω) is 21.7 Å. The polaron is bound by 4.4 meV, and its mass is 0.32. With the band's anisotropy, the coupling adds to the polaron's mass, to first order, as α = 0.18 would in a round band. By direction and band, the masses run from about 0.024 to 2.4 or more, so one mass stands for them only roughly.", "Each band within 0.12 eV of an edge is calculated out to 0.4 Å⁻¹ from it, and interpolated smoothly between the calculated directions. The conductivity mass is from the carriers' mean squared speed in those bands, by Boltzmann's weights. Their kT is set to two fifths of the phonons' energy, so that a parabolic band's current would be carried at that energy.", "For the coupling and the range of masses, a band is taken as a parabola in each direction, which understates α and the polaron's mass where it flattens further out. Where it doesn't reach the phonons' energy, the parabola is fitted where it comes nearest to that, and is rough. In the coupling, a split-off band counts by its Boltzmann factor at 300 K, or is left out if it's over 0.04 eV away and flat in some direction. A polaron's mass is the conductivity mass times the factor that Feynman's whole solution gives for the ellipsoid that best fits its band.", "With so narrow a calculated gap, ε∞ and a light band's mass can be far off, and the polarons' values with them.", "The remaining notes are on the crystal's structure and ground state.", "Another structure of this formula, one from Alexandria in space group I-42d, lies 15 meV per atom below the crystal.", "In r²SCAN+rVV10, a gap as narrow as this crystal's is often half the real one, or less."]}, "run_times": {"this_property": ["r²SCAN+rVV10 finite-difference Γ-point phonons with their ground state (4 atoms, 392 k-points): 33 s on 16 vCPUs (AMD EPYC).", "r²SCAN DFPT permittivity and Born charges with their ground state (4 atoms, 392 k-points, further k-points of its own for the field's response): 67 s on 4 vCPUs (AMD EPYC).", "r²SCAN+rVV10 single point with band energies, 2 runs (4 atoms, 216 k-points): 5 s (bands at 10 k-points) and 8 s (bands at 49 k-points) on 4 vCPUs (AMD EPYC).", "Together these used 14 vCPU-minutes."]}}